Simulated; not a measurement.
{"formula": "ZnFe2(SeO3)4", "space_group": "Pc", "property": "effective masses", "method": {"name": "r²SCAN+U without spin–orbit coupling or phonons, as the bare bands' conductivity masses, averaged over each edge's carriers at 300 K", "program": "The DFT code and BoltzTraP2 26.3.1"}, "notes": ["A carrier's mass is the harmonic mean over directions.", "The distance to the next band is the least at one k-point, among the states within 0.1 eV of the edge.", "The moments are held in their order, which a real crystal may have lost at 300 K. Another order, even of nearly the same energy, can halve or double a heavy mass.", "Values are capped at 50 mₑ. A heavier mass is only rough, and the interpolation's noise can make it far too light.", "These masses can depend strongly on the U, and with the same U two codes differed by a quarter in one of our tests. Real carriers in such a crystal may hop as small polarons, which are left out.", "Coordinates of k are in the reciprocal axes of the conventional cell.", "The remaining notes are on the crystal's structure and ground state.", "In our tests on oxides, the gap in r²SCAN with a U missed measured ones by 0.5 eV on average, and was about as often too wide as too narrow.", "r²SCAN+U can choose the wrong magnetic order, or give one to a crystal that really has none."], "caution": "Some of these results are doubtful; see the notes after them.", "structure": {"cell": {"a": 8.223, "b": 8.033, "c": 8.091, "beta": 92.26}, "sites": [["Zn", "2a", 0.0002, 0.0997, -0.0005], ["Fe", "2a", 0.1629, 0.2621, 0.4055], ["Fe", "2a", 0.6539, 0.2367, 0.8989], ["Se", "2a", 0.3408, 0.0685, 0.1081], ["Se", "2a", 0.4835, 0.4419, 0.5748], ["Se", "2a", 0.7485, 0.1798, 0.3203], ["Se", "2a", 0.9722, 0.4026, 0.7066], ["O", "2a", 0.046, 0.4688, 0.3573], ["O", "2a", 0.1431, 0.305, 0.6476], ["O", "2a", 0.175, 0.19, 0.165], ["O", "2a", 0.2235, 0.0169, 0.449], ["O", "2a", 0.3886, 0.3361, 0.4132], ["O", "2a", 0.4436, 0.215, 0.0086], ["O", "2a", 0.5855, 0.2795, 0.667], ["O", "2a", 0.6393, 0.008, 0.3497], ["O", "2a", 0.6405, 0.4711, 0.9713], ["O", "2a", 0.7981, 0.164, 0.1148], ["O", "2a", 0.8945, 0.2477, 0.8301], ["O", "2a", 0.9347, 0.1291, 0.4134]], "relaxed_in": "r²SCAN+U (U = 2.5 eV on Fe)", "starting_structure": "a calculated one from the Materials Project"}, "values": {"electron_mass_mₑ": "over 50", "electron_masses_by_direction_mₑ": {"along a": 35, "along b": 38, "normal to the ab plane": "over 50"}, "electron_density_of_states_mass_mₑ": 19, "effective_density_of_conduction_states_at_300_K_per_cm3": 2.1e+21, "conduction_bottom_at": "zone-boundary point k = (0.5, 0, 0)", "distance_to_the_next_conduction_band_of_its_spin_eV": 0.0, "hole_mass_mₑ": 6.2, "hole_masses_by_direction_mₑ": {"along b": 2.9, "along a": 8.4, "normal to the ab plane": 41}, "hole_density_of_states_mass_mₑ": 6.7, "effective_density_of_valence_states_at_300_K_per_cm3": 4.3e+20, "valence_top_at": "near k = (0.05, 0, 0.23)", "distance_to_the_next_valence_band_of_its_spin_eV": 0.05}, "ground_state": {"method": "r²SCAN+U", "program": "dft", "energy_above_hull_meV_per_atom": 1, "magnetic_order": "antiferromagnetic"}, "notes_on_the_results": {"notes": ["Electrons, whose edge lies at the zone-boundary point k = (0.5, 0, 0): 34.7 mₑ along a, 37.9 along b and 340 normal to the ab plane, with a harmonic mean of 52. Their density-of-states mass, with all bands and valleys, is 19.1 mₑ. At the edge's own wavevector, the next band of its spin lies 0.05 eV higher. Among the states within 0.1 eV of the edge, that vertical distance falls to zero."], "on_the_method": {"known_error": "We have no test on magnets or on bands as narrow as its electrons' and holes', whose masses depend strongly on the functional and the U, and whose real carriers often hop as small polarons."}}, "run_times": {"this_property": ["r²SCAN+U single point with band energies, 5 runs (38 atoms, 90 k-points, spin-polarised): from 2.5 min (bands at 1 k-point) to 8.3 min (bands at 320 k-points) on 16 vCPUs (AMD EPYC), summing to 30 min.", "BoltzTraP2, band interpolation and Boltzmann transport (38 atoms, 24 bands, 310 irreducible k-points): 6 s on 4 vCPUs (AMD EPYC).", "Together these used 7.9 vCPU-hours."]}}